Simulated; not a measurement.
{"formula": "Na3VF6", "space_group": "P2_1/c", "property": "surface energy and band edges", "of": {"face": "(0 1 0)", "termination": "F, with F at 0.57 Å beneath it as cut"}, "method": {"name": "r²SCAN+U (U = 1 eV on V) on a slab", "program": "dft", "known_error": "Magnets with a gap are untested, and on ten faces of other crystals ionisation energies were on average 0.8 eV too low in r²SCAN and 0.4 eV off in HSE06, and up to 1.7 and 1.1 too low. No slab in those tests had a U."}, "notes": ["The slab was started in the crystal's magnetic order, and no other was tried at the face.", "The band edges are the crystal's own, and leave out the face's states in the gap.", "The moments are sizes, for each element's outermost atoms, however deep those lie. Each is within a sphere whose radius is about 0.4 of its atom's shortest bond, so a change in that bond at the face changes the value by that alone.", "The cut isn't flat, but goes round some atoms.", "The cut breaks 27.9 Na–F (2.21 to 2.96 Å) bonds per nm², for the two new faces together.", "The slab is bare and stoichiometric. A learned potential (PET-OMat) chose its cut and starting positions, from which r²SCAN+U relaxed it, with its middle held. A reconstruction may have been missed.", "The remaining notes are on the crystal's structure and ground state.", "In our tests on five chlorides and bromides, the gap in r²SCAN with a U was up to 1.5 eV too narrow. We have tested no fluoride, whose gap may be several eV too narrow.", "r²SCAN+U can choose the wrong magnetic order, or give one to a crystal that really has none."], "caution": "Some of these results are doubtful; see the notes after them.", "values": {"surface_energy_J_per_m2": 0.53, "ionisation_energy_eV": 5.82, "electron_affinity_eV": 3.92, "gap_at_face_eV": 1.37, "filled_surface_states_above_valence_top_eV": 0.53, "tensile_surface_stress_averaged_over_directions_N_per_m": -0.2, "outer_atoms_move_out_from_slab_middle_A": {"F": -0.21}, "moment_within_spheres_of_topmost_atoms_μB": {"V": 1.49}, "their_moment_within_spheres_in_the_crystal_μB": {"V": 1.54}}, "structure": {"cell": {"a": 5.454, "b": 5.729, "c": 9.534, "beta": 124.1}, "sites": [["Na", "2a", 0, 0, 0], ["Na", "4e", 0.2225, 0.0635, 0.7443], ["V", "2d", 0.5, 0, 0.5], ["F", "4e", 0.1553, 0.18, 0.4443], ["F", "4e", 0.2563, 0.7199, 0.4257], ["F", "4e", 0.3956, 0.0584, 0.2711]], "relaxed_in": "r²SCAN+U (U = 1 eV on V)", "starting_structure": "a calculated one from the Materials Project", "slab": {"atoms": 60, "thickness_A": 17.2, "surface_cell": {"a": 5.45, "b": 7.9, "gamma": 90.8}}}, "ground_state": {"method": "r²SCAN+U", "program": "dft", "energy_above_hull_meV_per_atom": 0, "magnetic_order": "ferromagnetic", "kind_of_order_is_decided_in_this_method": false}, "notes_on_the_results": {"notes": ["A calculation of the band edges in HSE06 failed.", "In the slab's middle, the orbitals that have a U started from the crystal's own filling. Near its faces they went on from a thinner slab's, which had started from that too. The free atoms were slightly shaken. Some or all of the outer V ions ended in another filling than the crystal's. The outer ions' other fillings weren't searched, and one may lie lower.", "The remaining notes are on the crystal's structure and ground state.", "The magnetic order is undecided, since the lowest states are too close to rank with confidence."]}, "run_times": {"this_property": ["The learned potential PET-OMat, first guess at the structure, which DFT may not use (20 atoms): 10 s on 4 vCPUs (Intel Xeon).", "The learned potential PET-OMat, screening and relaxations of candidate slabs, 4 runs (at most 96 atoms): from 87 s (1 face) to 7.3 min (14 faces) on 16 vCPUs (AMD EPYC), summing to 12 min.", "r²SCAN+U relaxation in a fixed cell, 9 runs (spin-polarised): from 31 s (20 atoms, 60 k-points, 5 steps) to 1.9 min (40 atoms, 9 k-points, cell with vacuum, 7 steps) on 16 vCPUs (AMD EPYC), summing to 11 min.", "r²SCAN+U single point, 12 runs (spin-polarised): from 8 s (20 atoms, 60 k-points) to 72 s (60 atoms, 16 k-points, cell with vacuum) on 16 vCPUs (AMD EPYC), summing to 5.7 min.", "r²SCAN+U single point with band energies, 3 runs (60 atoms, spin-polarised, cell with vacuum): from 1.9 min (16 k-points, bands at 38 k-points) to 2.5 min (12 k-points, bands at 29 k-points) on 16 vCPUs (AMD EPYC), summing to 6.8 min.", "r²SCAN+U single point with band energies (20 atoms, 36 k-points, bands at 1 k-point, spin-polarised): 17 s on 4 vCPUs (Intel Xeon).", "HSE06 single point with band energies (20 atoms, 36 k-points, bands at 6 k-points, spin-polarised): 72 s on 16 vCPUs (AMD EPYC).", "HSE06 single point, 2 runs (40 atoms, spin-polarised, cell with vacuum): 45 min (9 k-points) and 1.7 h (6 k-points) on 16 vCPUs.", "HSE06 single point, with its SCF unconverged, 2 runs (40 atoms, 6 k-points, spin-polarised, cell with vacuum): 3.7 to 6.9 min each on 16 vCPUs (AMD EPYC).", "Together these used 52 vCPU-hours.", "These runs were for 3 cuts of its faces together."]}}